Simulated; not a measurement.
{"formula": "CaBi4O9", "space_group": "P2/c", "property": "refractive index and optical absorption", "method": {"name": "r²SCAN by independent particles, moved to HSE06's gap, without excitons, local fields, phonons or spin–orbit coupling", "program": "dft", "known_error": "In our tests on 54 crystals with direct gaps over 1.2 eV, it missed the refractive index measured below the gap by 3% on average, while Abbe numbers were about a quarter too high, and absorption near the edge was often only half the measured."}, "notes": ["If p, d or f levels of Bi form a band edge, spin–orbit coupling mixes them, which can brighten a weak or forbidden transition, though not one that parity forbids.", "The onsets share the error of HSE06's gap. In our tests on 150 semiconductors to which it gave 1 to 4 eV, HSE06 missed the measured gap by 0.3 eV on average, and was up to about 1 eV too narrow in ionic ones.", "Coordinates of k are in the reciprocal axes of the conventional cell.", "The remaining notes are on the crystal's structure and ground state.", "The gap in r²SCAN is typically 20 to 30% too narrow, by our tests."], "structure": {"cell": {"a": 8.248, "b": 5.712, "c": 11.406, "beta": 129.98}, "sites": [["Ca", "2e", 0, 0.2399, 0.25], ["Bi", "4g", 0.202, 0.2992, 0.0497], ["Bi", "4g", 0.3882, 0.2491, 0.8541], ["O", "2f", 0.5, 0.4274, 0.25], ["O", "4g", 0.1062, 0.4219, 0.6372], ["O", "4g", 0.1792, 0.0747, 0.1744], ["O", "4g", 0.2694, 0.047, 0.9523], ["O", "4g", 0.2896, 0.4846, 0.4449]], "relaxed_in": "r²SCAN", "starting_structure": "a calculated one from the Materials Project"}, "values": {"refractive_index_at_long_wavelengths": 2.35, "electronic_permittivity": 5.5, "refractive_index_at_589_nm": 2.58, "refractive_index_at_589_nm_by_polarisation": {"at 7° from a": 2.51, "along b": 2.6, "nearly perpendicular to the ab plane": 2.64}, "birefringence_at_long_wavelengths": 0.102, "birefringence_at_589_nm": 0.129, "abbe_number": null, "onset_of_direct_absorption_at_1_per_μm_eV": 2.46, "onset_above_band_gap_eV": 0.26, "onset_of_direct_absorption_at_10_per_μm_eV": 2.61, "direct_absorption_at_589_nm_per_μm": 0, "efficiency_of_an_ideal_solar_cell_0.5_μm_thick_by_direct_absorption_percent": 12.1}, "ground_state": {"method": "r²SCAN", "program": "dft", "energy_above_hull_meV_per_atom": 26, "magnetic_order": "none"}, "notes_on_the_results": {"notes": ["Every transition is moved up by 0.75 eV, which makes the least direct gap 2.37 eV, as in HSE06. The band gap in HSE06 is 2.19 eV, and without phonons nothing is absorbed between the two.", "The transition across r²SCAN's least direct gap, at the zone-boundary point k = (0, 0.5, 0), is weak: its Kane energy 2|p|²/m is 0.05 eV, as a mean over polarisations. That is summed over the 2 transitions within about 0.03 eV of the lowest. The first transition at that point whose mean Kane energy is 1 eV or more lies 1.34 eV higher.", "The polarisations' onsets lie close together: their spread, from where one reaches 1 per μm to where all do, is 0.06 eV.", "Up to 9 eV, the mean ε₂, smoothed, has peaks of 3.5 at 2.9 eV, 3.9 at 3.9 eV and 7.7 at 7.3 eV.", "The mean index rises by 0.4771 from 656 to 486 nm, for an Abbe number of 3.3, which doesn't count, since the crystal absorbs at or near those wavelengths.", "Sunlight (AM1.5G) offers 10.7 mA/cm² above the band gap of 2.19 eV, of which a film 500 nm thick on a mirror, with no reflection at its front, absorbs 7.0 by direct transitions. With only the radiative loss of a perfect absorber with that gap, a film's efficiency would be 12.1%.", "Spin–orbit coupling, which is left out, narrows the band gap by 0.06 eV, but hardly changes the least direct one."]}, "run_times": {"this_property": ["HSE06 single point with band energies (28 atoms, 48 k-points, bands at 2 k-points): 43 s on 32 vCPUs (AMD EPYC).", "r²SCAN single point with independent-particle optics, 2 runs (28 atoms, 48 k-points): 17 s (1 k-point for the optics, 51 empty bands) and 4.2 min (97 empty bands) on 16 vCPUs (AMD EPYC).", "Together these used 95 vCPU-minutes."]}}